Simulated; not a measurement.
{"formula": "Ta2B", "space_group": "I4/mcm", "property": "core-level shift in X-ray photoemission", "of": {"line": "Ta 4f", "reference": "tantalum, in space group 229"}, "method": {"name": "r²SCAN without spin–orbit coupling, with a core electron lifted to the Fermi level on one atom in a supercell of 48 atoms, and the valence electrons relaxed (ΔSCF). Our own script subtracts the reference crystal's result", "program": "VASP 6.6.1", "known_error": "In our tests on 43 lines of metals it missed the measured shifts by 0.3 eV on average, and Pd's and Pt's in intermetallics were about 0.6 too high."}, "notes": ["A positive shift is a higher binding energy than the reference's. The initial-state part is from the level's depth in the ground state, and the screening part is positive where the hole is screened less well than in the reference. Satellites, vibrations and surfaces are left out.", "The level's depth is from the crystal's own cell, and the screening part from two runs of the supercell with the same settings, with the hole and without. There the hole's atom is a species of its own, and the others may have softer PAW files.", "The reference was calculated at its measured structure."], "structure": {"cell": {"a": 5.787, "c": 4.865}, "sites": [["Ta", "8h", 0.1667, 0.6667, 0], ["B", "4a", 0, 0, 0.25]], "relaxed_in": "r²SCAN", "starting_structure": "a measured one from the Crystallography Open Database"}, "values": {"binding_energy_from_the_fermi_level_eV": 22.19, "binding_energy_shift_eV": 0.59, "initial_state_part_eV": 0.4, "screening_part_eV": 0.19, "counted_from": "the Fermi level", "reference_counted_from": "the Fermi level"}, "ground_state": {"method": "r²SCAN", "program": "our DFT code", "energy_above_hull_meV_per_atom": 33, "magnetic_order": "none"}, "run_times": {"this_property": ["VASP, r²SCAN ground state with its core levels, 2 runs: 19 s (1 atom, 23×23×23 k-mesh) and 39 s (6 atoms, 1,008 k-points) on 16 vCPUs (AMD EPYC).", "VASP, r²SCAN ΔSCF core-level binding energy from a ground state and a core-hole run, 2 runs: 5.0 min (27 atoms, 4×4×4 k-mesh) and 9.2 min (48 atoms, 32 k-points) on 16 vCPUs.", "Together these used 4.0 vCPU-hours.", "Its runs, timed or not, include those on its reference."]}}